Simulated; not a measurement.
{"formula": "La3Sn", "space_group": "Pm-3m", "property": "surface energy and work function", "of": {"face": "(1 0 0)", "terminations": ["2 La, with LaSn at 2.52 Å beneath it as cut", "LaSn, with 2 La at 2.52 Å beneath it as cut"]}, "method": {"name": "r²SCAN on a slab", "program": "dft", "known_error": "In our r²SCAN tests on four faces of Fe and Ni, work functions were 0.25 to 1.0 eV too low, and Fe's mean surface energy matched measurement; other magnets' are untested."}, "notes": ["The slab was started in the crystal's magnetic order, and no other was tried at the face.", "The surface stress is rough: in our test on one face of a metal, it went from 0.8 to 1.9 N/m with the mesh and the thickness.", "The cut breaks 15.7 La–La (3.57 Å) and 15.7 La–Sn (3.57 Å) bonds per nm², for the two new faces together.", "The slab's two sides differ, so its energy and stress are their means, and any pair of numbers is in the order of the terminations.", "The slab is bare and stoichiometric. A learned potential (PET-OMat) chose its cut and starting positions, from which r²SCAN relaxed it, with its middle held. A reconstruction may have been missed, and no other thickness was tried.", "The values leave out spin–orbit coupling."], "caution": "The crystal's structure or ground state is in some doubt; see the notes after the results.", "values": {"mean_surface_energy_J_per_m2": 0.79, "work_function_eV": [3.32, 2.64], "mean_tensile_surface_stress_averaged_over_directions_N_per_m": 1.4, "outer_atoms_move_out_from_slab_middle_A": [{"La": -0.11}, {"La": 0.43, "Sn": -0.09}]}, "structure": {"cell": {"a": 5.047}, "sites": [["La", "3c", 0, 0.5, 0.5], ["Sn", "1a", 0, 0, 0]], "relaxed_in": "r²SCAN", "starting_structure": "a calculated one from the Materials Project", "slab": {"atoms": 12, "thickness_A": 15.1, "surface_cell": {"a": 5.05, "b": 5.05, "gamma": 90.0}}}, "ground_state": {"method": "r²SCAN", "program": "dft", "energy_above_hull_meV_per_atom": 0, "magnetic_order": "ferromagnetic", "kind_of_order_is_decided_in_this_method": false}, "notes_on_the_results": {"notes": ["The remaining notes are on the crystal's structure and ground state.", "Learned potentials relaxed some other structures of this formula and put them higher, and DFT didn't calculate them, so one may still be lower.", "The magnetic order is undecided, since the lowest states are too close to rank with confidence. DFT often gives a metal weak moments that the real one lacks, so this one's may not be real."]}, "run_times": {"this_property": ["The learned potential PET-OMat, first guess at the structure, which DFT may not use (4 atoms): 10 s on 4 vCPUs (AMD EPYC).", "The learned potential PET-OMat, screening and relaxations of candidate slabs, 3 runs (at most 96 atoms): from 21 s (1 face) to 52 s (9 faces) on 16 vCPUs, summing to 97 s.", "r²SCAN relaxation in a fixed cell, 5 runs (spin-polarised, cell with vacuum): from 80 s (16 atoms, 36 k-points, 4 steps) to 8.1 min (24 atoms, 24 k-points, 8 steps) on 16 vCPUs (AMD EPYC), summing to 18 min.", "r²SCAN single point, 7 runs (spin-polarised): from 51 s (16 atoms, 64 k-points, cell with vacuum) to 4.7 min (24 atoms, 48 k-points, cell with vacuum) on 16 vCPUs (AMD EPYC), summing to 17 min.", "r²SCAN single point, 4 runs (4 atoms, spin-polarised): from 45 s (1,573 k-points) to 2.4 min (1,472 k-points) on 4 vCPUs (AMD EPYC), summing to 7.3 min.", "Together these used 10 vCPU-hours.", "These runs were for 5 cuts of its faces together."]}}